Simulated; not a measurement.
{"material": "amorphous Ti₅₈Hf₄₂ oxide", "family": "amorphous high-κ oxides", "design": {"base": "Hf", "second": "Ti", "second_percent": 58, "third": null, "third_percent": 0, "fourth": null, "fourth_percent": 0, "nitrogen": 0}, "nominal_atomic_percent": {"Hf": 14.0, "O": 66.67, "Ti": 19.33}, "method": "One cell of this glass, which learned potentials quenched from the melt and DFT then relaxed. One cell's values scatter about the glass's. Springs kept the hot anions from pairing. So fast a quench leaves more disorder than a real glass has, and the composition may really crystallise or unmix. VASP then calculated the cells in r²SCAN+rVV10 at one k-point, without spin. A cell counts as relaxed if no force is over 0.15 eV/Å. A learned potential proposes how the ions follow a strain or a field, and directions in which it slides are pinned. That can leave one cell's modulus a fifth too high. The moduli are Voigt's averages, an upper bound. Neighbours are counted within 1.32 times the cation's usual distance to its three nearest anions, and their means are over the cations. The mean bond length averages each kind of bond's median. The formation energy is from the elements' crystals and molecules, whose runs had their own cutoff and k-meshes, with no correction. The electrons' responses are plain r²SCAN's. The spectrum is of independent electrons on a finer mesh, with the empty bands raised by HSE06's shift. Tauc's line is fitted where α is 30,000 to 200,000 per cm, and no gap is given where it ends well below the cells' lowest transitions. The index is at 633 nm, from ε∞ in a finite field, with that spectrum's dispersion.", "check_against_measurements": {"summary": "Against measurements on dense films and bulk glasses of oxides and oxynitrides, this method's mean error, and its root-mean-square error in a change, were: density 1% low and 5% (45 cases); Young's modulus 18% low and 21% (29 cases); index 1% high and 3% (34 cases); dielectric constant κ 3% low and 37% (76 cases); Tauc gap 13% low and 23% (31 cases, and 1 with no value). Over amorphous materials of all sorts, they were 1% high and 2% for 50 bond lengths, and 1% high and 13% for 53 coordination numbers. No formation energy or thermal conductivity was compared.", "properties": {"density": {"bar": "met", "least_change_taken_as_resolved": "12%"}, "Young's modulus": {"bar": "missed, with an error in a change of 21% (23% among films), against a bar of 11% and 64% for predicting no change", "least_change_taken_as_resolved": "26%"}, "refractive index": {"bar": "missed, with an error in a change of 4.1% among films, against a bar of 3.5% and 19% for predicting no change", "least_change_taken_as_resolved": "7%"}, "dielectric constant κ": {"bar": "missed, with an error in a change of 37% (45% among films), against a bar of 15% and 90% for predicting no change", "least_change_taken_as_resolved": "57%"}, "Tauc gap": {"bar": "missed, with an error in a change of 23%, against a bar of 9% and 39% for predicting no change", "least_change_taken_as_resolved": "26%"}, "mean bond length": {"bar": "missed, with an error in a change of 2.7% among films, against a bar of 2% and 22% for predicting no change", "least_change_taken_as_resolved": "4%"}, "mean coordination number": {"bar": "missed, with an error in a change of 13% (15% among films), against a bar of 10% and 69% for predicting no change", "least_change_taken_as_resolved": "17%"}}}, "atoms_in_the_cell": {"Hf": 14, "O": 66, "Ti": 19}, "density_g_per_cm3": 6.337, "youngs_modulus_gpa": 116.858, "mean_coordination": 5.909, "mean_bond_length_angstrom": 2.014, "formation_energy_ev_per_atom": -3.475, "static_dielectric_constant": 25.314, "refractive_index": 2.248, "tauc_gap_ev": 4.221, "bulk_modulus_gpa": 104.546, "shear_modulus_gpa": 44.477, "electronic_dielectric_constant": 4.82, "hse06_gap_between_levels_at_gamma_ev": 4.221, "failures": [], "structure_from_the_learned_potential": {"cubic_cell_side_angstrom": 10.533, "positions_angstrom": {"Hf": [[6.294, 6.887, 3.057], [4.729, 7.271, 6.114], [4.693, 4.682, 0.482], [3.694, 8.435, 1.222], [4.421, 10.43, 3.765], [7.353, 9.457, 6.119], [0.675, 7.616, 3.442], [7.478, 4.05, 2.124], [8.72, 7.281, 0.703], [9.666, 5.181, 8.304], [2.6, 6.243, 8.423], [4.636, 1.453, 7.226], [8.764, 9.9, 8.876], [1.948, 4.547, 5.58]], "O": [[6.37, 0.158, 4.514], [9.042, 8.584, 7.091], [10.224, 3.312, 8.993], [8.563, 0.588, 7.126], [7.644, 8.221, 2.338], [1.184, 8.448, 5.205], [8.925, 6.61, 9.431], [10.459, 6.657, 1.538], [2.147, 1.147, 1.341], [8.576, 1.24, 9.755], [1.017, 1.205, 9.397], [0.02, 4.19, 5.071], [6.29, 3.403, 0.429], [7.339, 5.35, 3.95], [0.863, 3.588, 0.791], [2.355, 7.215, 2.269], [4.261, 1.898, 3.239], [2.845, 9.765, 10.32], [3.538, 0.938, 5.43], [5.589, 10.207, 6.927], [5.339, 4.467, 2.63], [3.161, 2.492, 7.997], [7.745, 4.337, 8.76], [8.022, 9.111, 0.1], [7.338, 5.935, 1.323], [8.834, 10.113, 4.766], [6.968, 2.596, 3.441], [2.767, 9.712, 2.763], [3.752, 8.992, 5.268], [2.671, 7.135, 10.402], [9.347, 4.28, 2.974], [0.582, 10.119, 7.01], [10.275, 1.569, 2.156], [0.859, 5.705, 9.575], [1.755, 5.877, 4.076], [4.084, 5.189, 9.273], [6.193, 2.537, 8.231], [2.983, 10.351, 7.635], [3.657, 4.263, 4.523], [1.684, 3.061, 3.482], [1.555, 8.05, 8.054], [5.621, 2.904, 5.885], [8.727, 3.312, 0.62], [8.357, 4.704, 6.454], [0.983, 0.443, 4.502], [2.857, 4.83, 1.526], [5.726, 5.582, 6.829], [9.185, 1.998, 4.675], [7.579, 0.433, 1.988], [1.596, 4.467, 7.605], [5.431, 8.726, 10.517], [6.535, 7.869, 5.24], [4.898, 0.218, 1.446], [4.569, 6.669, 4.162], [5.283, 8.775, 2.701], [3.011, 6.159, 6.41], [4.89, 0.593, 9.257], [3.767, 2.796, 0.461], [0.115, 9.237, 2.384], [9.557, 6.933, 4.322], [4.316, 7.819, 8.048], [10.475, 6.248, 6.784], [4.734, 6.567, 1.575], [0.715, 2.116, 6.528], [10.485, 9.326, 9.653], [7.009, 8.952, 8.295]], "Ti": [[2.36, 10.099, 5.917], [7.395, 2.782, 9.615], [6.659, 9.524, 1.369], [1.539, 9.875, 8.944], [1.471, 6.003, 0.706], [2.261, 2.92, 1.722], [5.155, 3.156, 4.039], [3.415, 5.718, 3.179], [6.66, 4.148, 7.049], [7.844, 0.878, 3.707], [9.04, 5.295, 4.772], [5.257, 9.263, 8.692], [10.147, 2.313, 0.08], [1.353, 2.608, 8.099], [3.836, 0.922, 0.217], [1.061, 0.157, 2.695], [0.217, 8.045, 6.742], [10.373, 2.909, 3.581], [9.976, 0.735, 5.942]]}}, "structure_relaxed_by_dft": {"cubic_cell_side_angstrom": 10.537, "positions_angstrom": {"Hf": [[6.312, 6.903, 3.076], [4.727, 7.268, 6.11], [4.689, 4.701, 0.475], [3.7, 8.452, 1.222], [4.425, 10.429, 3.77], [7.351, 9.468, 6.115], [0.69, 7.605, 3.45], [7.46, 4.052, 2.109], [8.735, 7.303, 0.719], [9.679, 5.186, 8.314], [2.59, 6.248, 8.414], [4.643, 1.454, 7.233], [8.765, 9.889, 8.873], [1.94, 4.552, 5.566]], "O": [[6.371, 0.163, 4.518], [9.043, 8.598, 7.082], [10.247, 3.32, 9.022], [8.564, 0.585, 7.121], [7.649, 8.242, 2.337], [1.185, 8.44, 5.212], [8.928, 6.594, 9.456], [10.477, 6.666, 1.543], [2.153, 1.153, 1.346], [8.576, 1.234, 9.736], [1.01, 1.194, 9.389], [0.009, 4.197, 5.07], [6.287, 3.435, 0.417], [7.31, 5.334, 3.959], [0.86, 3.545, 0.814], [2.376, 7.224, 2.276], [4.252, 1.896, 3.249], [2.839, 9.776, 10.33], [3.533, 0.932, 5.439], [5.577, 10.211, 6.921], [5.32, 4.461, 2.618], [3.157, 2.491, 7.991], [7.781, 4.3, 8.749], [8.027, 9.123, 0.094], [7.36, 5.952, 1.354], [8.831, 10.122, 4.765], [6.967, 2.603, 3.442], [2.771, 9.724, 2.763], [3.764, 8.992, 5.27], [2.678, 7.162, 10.399], [9.322, 4.27, 2.975], [0.589, 10.125, 7.018], [10.274, 1.556, 2.188], [0.872, 5.707, 9.584], [1.756, 5.88, 4.074], [4.064, 5.19, 9.268], [6.183, 2.542, 8.236], [2.998, 10.346, 7.648], [3.66, 4.263, 4.526], [1.682, 3.073, 3.495], [1.585, 8.066, 8.048], [5.634, 2.893, 5.885], [8.715, 3.278, 0.629], [8.371, 4.72, 6.464], [0.984, 0.424, 4.514], [2.848, 4.84, 1.514], [5.741, 5.575, 6.827], [9.185, 2.007, 4.685], [7.56, 0.45, 1.987], [1.57, 4.469, 7.597], [5.425, 8.743, 10.519], [6.539, 7.872, 5.231], [4.888, 0.213, 1.447], [4.577, 6.668, 4.16], [5.286, 8.784, 2.701], [3.021, 6.149, 6.406], [4.885, 0.593, 9.258], [3.774, 2.802, 0.473], [0.117, 9.233, 2.391], [9.564, 6.906, 4.296], [4.326, 7.811, 8.042], [10.502, 6.266, 6.809], [4.737, 6.57, 1.581], [0.702, 2.12, 6.527], [10.489, 9.287, 9.635], [7.008, 8.969, 8.283]], "Ti": [[2.365, 10.097, 5.928], [7.392, 2.764, 9.62], [6.662, 9.536, 1.362], [1.54, 9.875, 8.954], [1.491, 6.04, 0.703], [2.278, 2.917, 1.742], [5.152, 3.163, 4.046], [3.434, 5.726, 3.165], [6.674, 4.14, 7.052], [7.844, 0.89, 3.705], [9.019, 5.282, 4.761], [5.251, 9.265, 8.685], [10.153, 2.311, 0.079], [1.354, 2.614, 8.097], [3.837, 0.934, 0.217], [1.056, 0.155, 2.705], [0.224, 8.056, 6.755], [10.37, 2.922, 3.581], [9.978, 0.737, 5.941]]}}, "run_times": ["melt and quench on the learned potential PET-MAD-S 1.6 (with VASP's single points, to correct its pressure), 6 runs (99 to 102 atoms): 6,326 to 8,088 s each on 4 vCPUs (AMD EPYC).", "r²SCAN+rVV10 relaxation in VASP, 6 runs (99 to 102 atoms): 527 to 1,460 s each on 16 vCPUs (AMD EPYC, Intel Xeon).", "r²SCAN response to a field in VASP, 4 runs (99 to 102 atoms): 1,415 to 2,150 s each on 16 vCPUs (AMD EPYC).", "r²SCAN+rVV10 force constants in VASP, 4 runs (99 to 102 atoms): 629 to 1,115 s each on 16 vCPUs (AMD EPYC, Intel Xeon).", "r²SCAN+rVV10 elastic constants in VASP, 6 runs (99 to 102 atoms): 1,219 to 3,028 s each on 16 vCPUs (AMD EPYC, Intel Xeon).", "HSE06 levels in VASP, 4 runs (99 to 102 atoms): 237 to 341 s each on 16 vCPUs (AMD EPYC).", "r²SCAN optical spectrum in VASP, 4 runs (99 to 102 atoms): 569 to 958 s each on 16 vCPUs (AMD EPYC, Intel Xeon)."]}